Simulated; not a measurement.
{"formula": "Y2MgPt4Ge3", "space_group": "P-4m2", "property": "optical response and colour of a metal", "method": {"name": "r²SCAN", "program": "dft", "known_error": "In our tests on 21 metals, its reflectance near 633 nm missed the measured one by 4 percentage points in the median, but by 19 to 28 in copper, TiN and AuAl₂, and in an earlier test by 38 in VN."}, "notes": ["The spectrum is that of independent particles, without local fields or spin–orbit coupling. The free electrons' damping isn't calculated, but taken as 0.1 eV. The transitions between bands are smeared by 0.1 eV, and their lifetimes, which would smooth peaks and dips, are left out.", "A reflectance is a flat surface's at normal incidence, and the colour is that of its mirror reflection in daylight. They and ε are means over polarisations. The film is free-standing and has that mean ε, and the sunlight is AM1.5G. The sphere is far smaller than the wavelength, and a value for a range is a mean over photon energy. The dip is the lowest clear local minimum from 390 to 750 nm, and its place is only rough.", "The lowest plasmon is taken as the first energy at which ε₁ rises through zero with an ε₂ under 2, or under 5 if that zero is sharp. The strongest peak of energy loss can lie far higher. Over 8 eV ε₁ often grazes zero, so the plasmon can be many eV wide, and another zero could have counted. Its energy hasn't been tested against measurement."], "structure": {"cell": {"a": 4.114, "c": 10.944}, "sites": [["Y", "2g", 0, 0.5, 0.2578], ["Mg", "1a", 0, 0, 0], ["Pt", "1c", 0.5, 0.5, 0.5], ["Pt", "1d", 0, 0, 0.5], ["Pt", "2g", 0, 0.5, 0.8537], ["Ge", "1b", 0.5, 0.5, 0], ["Ge", "2g", 0, 0.5, 0.6344]], "relaxed_in": "r²SCAN", "starting_structure": "a calculated one from the Alexandria database"}, "values": {"unscreened_plasma_energy_of_free_electrons_eV": 4.19, "polarisation_of_plasmon_and_onset": "none, as they are those of the mean ε", "lowest_plasmon_eV": 16.07, "interband_onset_eV": null, "reflectance_percent": {"450 nm": 37, "550 nm": 42, "633 nm": 45, "650 nm": 46}, "permittivity_at_633_nm": {"ε1": -0.27, "ε2": 10}, "dip_in_reflectance": {"wavelength_nm": 450, "reflectance_percent": 37}, "interband_ε2": {"0.5 eV": 74, "0.75 eV": 41, "1 eV": 24, "1.25 eV": 19, "1.5 eV": 14, "2 eV": 10, "3 eV": 11, "5 eV": 7.1}, "plasmonic_quality_−ε1/ε2_at_633_nm": 0.03, "colour_CIELAB": {"L*": 71, "a*": 1, "b*": 5, "C*": 5}, "sunlight_absorbed_by_an_opaque_piece_percent": 44, "daylight_through_a_10_nm_film_percent": 39, "width_of_hyperbolic_range_eV": 0.0, "absorption_of_a_small_sphere_in_water_um2_per_um3": {"400 to 700 nm": 20, "700 to 1350 nm": 8.1}, "mean_interband_ε2_from_800_to_2500_nm": 30}, "ground_state": {"method": "r²SCAN", "program": "dft", "energy_above_hull_meV_per_atom": 57, "magnetic_order": "none"}, "notes_on_the_results": {"notes": ["The free electrons' plasma energy is 4.19 eV (4.2 across c and 4.3 along c). The mean ε₁ first rises through zero at 1.98 eV, but with an ε₂ of 10 that is too damped to count as a plasmon. The lowest zero that is sharp, or has little loss, is the plasmon at 16.07 eV.", "The mean ε₂ of the transitions between bands is already over 1 at 0.3 eV, the lowest energy that is looked at, so no onset is given. A clear window, in which it stays under 1 just above the plasmon, is looked for only where the plasmon lies under 5 eV.", "At 633 nm, by axis, ε is 2.5 + 10i across c and −5.8 + 10i along c. Depending on the polarisation, it reflects 39% across c and 57% along c, a contrast of 18 points.", "The absorption of a small sphere of it in water has no strong, clear peak between 0.5 and 5 eV, but rises to 59 μm² per μm³ by 5 eV. The sphere's plasmon needs ε₁ near −3.5 and a small ε₂.", "From 4.13 eV to 6.71 eV, ε₁ is negative for one polarisation and positive for another, and that is the widest of several such stretches. But to count as hyperbolic it has to be larger in size than ε₂ in both, and no such range is 0.05 eV wide. Within that stretch it comes nearest at 5.10 eV, where ε is 1.2 + 6.5i across c and −1.3 + 7.5i along c."]}, "run_times": {"this_property": ["r²SCAN single point with independent-particle optics (10 atoms, 324 k-points, 162-point k-mesh for the optics, 162 bands, k·p interpolation between the k-points): 2.5 min on 4 vCPUs (AMD EPYC)."]}}